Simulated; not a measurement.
{"material": "Ca(001) on Mo₂C(110) (ζ-Fe₂N structure)", "family": "metal films on conducting carbides and nitrides", "design": {"metal": "Ca(001)", "substrate": "Mo2C(110)"}, "interface": "Ca(001) on Mo₂C(110) (ζ-Fe₂N structure)", "metal_structure": "fcc", "model": "A clean film on a clean face, at 0 K. It is strained to a common cell with at least six of its atoms to a layer, and never to a smaller one or a multiple of that, even where the two lattices match, so it usually meets the face at many different sites. The work of adhesion is the work to part them, or twice the metal's surface energy if that is less. The contact angle follows from it by the Young–Dupré equation.", "method": "r²SCAN+rVV10 with PAW at 450 eV, in the DFT code. The learned potential PET-MAD searched for the face's reconstruction and the film's placing, and DFT relaxed the lowest that it found, with the ceramic's lower half held and the film's outer layers rigid. There is no dipole correction. Each material's crystal and surface energy, and an insulator's band edges, were calculated once beforehand, and aren't among this design's timed runs.", "check_against_measurements": {"summary": "The work of adhesion was compared with published wetting, mostly read at second hand (Samsonov 1980, Xiao 1996, Nicholas 1998, Frage 2002, and others). Nearly all is of liquid drops, whose works were divided by 0.78, the median ratio of the liquids' measured tensions to the calculated surface energies. Only six pairs on these crystals were scored, too few for a verdict. Changes between Ag, Cu, Co and Ni on TiN were 0.89 J/m² off, against 1.68 for predicting none. The one change of substrate was 2.7 J/m² off, against a single doubtful angle for Co on ZrN, so the least change is supported only for a change of metal. On TiN and TiC, Ag, Cu, Co and Sn came out 0.5 to 1.2 J/m² too high. Pairs that reacted in the laboratory or were disputed were left out, though some are allowed here, such as Co on TiC. The angle was not scored, and the height is unchecked. Those six are all on the rock salt structure. Two that were found later, Cu on Mo₂C and Ag on Ti₂SnC, were missed by 0.1 and 0.2 J/m². The second was calculated to wet fully, so its value is just twice silver's surface energy. The other structures are unchecked, as are films of Sb, Bi and compounds.", "properties": {"work of adhesion": {"bar": "missed, with an error in a change of 1.30 J/m² where at most 0.45 was allowed, on 4 independent changes where 8 were needed", "least_change_taken_as_resolved": "1.5 J/m²"}}}, "caution": "Some of these results are doubtful; see the notes after them.", "work_of_adhesion_J_per_m2": 1.1, "work_to_part_J_per_m2": 2.37, "work_to_part_before_sides_relax_J_per_m2": 2.76, "work_to_part_by_PET_MAD_J_per_m2": 2.07, "given_back_as_sides_relax_J_per_m2": {"film": 0.23, "ceramic": 0.17}, "contact_angle_degrees": 0, "metal_surface_energy_J_per_m2": 0.55, "ceramic_surface_energy_mean_of_both_faces_J_per_m2": 3.33, "first_layer_above_highest_ceramic_atom_angstrom": 1.84, "first_layer_to_nearest_ceramic_atom": {"Ca–Mo": {"least_angstrom": 2.94, "mean_angstrom": 3.07, "film_atoms": 8, "film_atoms_near_the_least": 8, "near_means_within_angstrom": 0.35}, "Ca–C": {"least_angstrom": 2.51, "mean_angstrom": 2.89, "film_atoms": 8, "film_atoms_near_the_least": 4, "near_means_within_angstrom": 0.35}}, "in_the_top_angstrom_of_a_cell_of_the_bare_face": "4 Mo and 2 C", "area_angstrom2": 119.5, "film_principal_strains": [-0.0064, -0.0232], "angle_as_laid_between_film_shortest_in_plane_bond_and_face_shortest_repeat_degrees": 0.0, "k_mesh": [3, 2, 1], "crystals": ["Mo₂C is indexed in Pbcn, with a = 4.718 Å, b = 6.040 Å, c = 5.197 Å, as DFT relaxed it. It started from the Materials Project's entry mp-1552, which PET-MAD relaxed first."], "structure_relaxed_by_PET_MAD": {"cell_angstrom": [[-7.664, 0.0, 0.0], [0.0, -15.592, 0.0], [0.0, 0.0, 31.43]], "elements": ["Mo", "Mo", "Mo", "Mo", "Mo", "Mo", "Mo", "Mo", "Mo", "Mo", "Mo", "Mo", "C", "C", "C", "C", "C", "C", "C", "C", "C", "C", "C", "C", "Mo", "Mo", "Mo", "Mo", "Mo", "Mo", "Mo", "Mo", "Mo", "Mo", "Mo", "Mo", "Mo", "Mo", "Mo", "Mo", "Mo", "Mo", "Mo", "Mo", "Mo", "Mo", "Mo", "Mo", "C", "C", "C", "C", "C", "C", "C", "C", "C", "C", "C", "C", "Mo", "Mo", "Mo", "Mo", "Mo", "Mo", "Mo", "Mo", "Mo", "Mo", "Mo", "Mo", "Mo", "Mo", "Mo", "Mo", "Mo", "Mo", "Mo", "Mo", "Mo", "Mo", "Mo", "Mo", "C", "C", "C", "C", "C", "C", "C", "C", "C", "C", "C", "C", "Mo", "Mo", "Mo", "Mo", "Mo", "Mo", "Mo", "Mo", "Mo", "Mo", "Mo", "Mo", "Ca", "Ca", "Ca", "Ca", "Ca", "Ca", "Ca", "Ca", "Ca", "Ca", "Ca", "Ca", "Ca", "Ca", "Ca", "Ca", "Ca", "Ca", "Ca", "Ca", "Ca", "Ca", "Ca", "Ca", "Ca", "Ca", "Ca", "Ca", "Ca", "Ca", "Ca", "Ca"], "positions_angstrom": [[-3.366, -8.186, 5.5], [-3.366, -2.988, 5.5], [-3.366, -13.383, 5.5], [-7.199, -10.007, 5.5], [-7.199, -4.809, 5.5], [-7.199, -15.204, 5.5], [-0.824, -7.283, 6.356], [-0.824, -2.085, 6.356], [-0.824, -12.48, 6.356], [-4.656, -5.712, 6.356], [-4.656, -0.514, 6.356], [-4.656, -10.909, 6.356], [-2.696, -6.386, 5.951], [-2.696, -1.188, 5.951], [-2.696, -11.583, 5.951], [-6.528, -6.607, 5.952], [-6.528, -1.41, 5.952], [-6.528, -11.805, 5.952], [-0.053, -9.089, 7.166], [-0.053, -3.892, 7.166], [-0.053, -14.287, 7.166], [-3.885, -9.102, 7.166], [-3.885, -3.905, 7.166], [-3.885, -14.3, 7.166], [-1.97, -10.02, 7.127], [-1.97, -4.823, 7.127], [-1.97, -15.218, 7.127], [-5.802, -8.171, 7.127], [-5.802, -2.974, 7.127], [-5.802, -13.369, 7.127], [-6.932, -5.63, 8.102], [-6.932, -0.432, 8.102], [-6.932, -10.827, 8.102], [-3.101, -7.365, 8.102], [-3.101, -2.167, 8.102], [-3.101, -12.562, 8.102], [-0.57, -8.189, 8.992], [-0.57, -2.992, 8.992], [-0.57, -13.386, 8.992], [-4.404, -10.002, 8.992], [-4.404, -4.805, 8.992], [-4.404, -15.2, 8.992], [-5.556, -7.382, 9.909], [-5.556, -2.185, 9.909], [-5.556, -12.58, 9.909], [-1.724, -5.612, 9.909], [-1.724, -0.414, 9.909], [-1.724, -10.809, 9.909], [-7.485, -6.497, 9.95], [-7.485, -1.299, 9.95], [-7.485, -11.694, 9.95], [-3.652, -6.497, 9.95], [-3.652, -1.299, 9.95], [-3.652, -11.694, 9.95], [-4.804, -9.102, 10.849], [-4.816, -3.898, 10.863], [-4.832, -14.296, 10.857], [-0.982, -9.096, 10.864], [-0.971, -3.892, 10.848], [-0.999, -14.292, 10.857], [-6.737, -9.98, 10.878], [-6.733, -4.794, 10.9], [-6.758, -15.189, 10.916], [-2.899, -8.202, 10.894], [-2.904, -3.015, 10.875], [-2.925, -13.401, 10.913], [-4.035, -5.589, 11.809], [-4.068, -0.39, 11.817], [-4.076, -10.801, 11.819], [-0.206, -7.403, 11.811], [-0.249, -2.192, 11.821], [-0.232, -12.607, 11.818], [-5.267, -8.204, 12.697], [-5.316, -3.003, 12.716], [-5.335, -13.426, 12.717], [-1.483, -9.992, 12.718], [-1.438, -4.789, 12.698], [-1.506, -15.16, 12.719], [-6.41, -5.539, 13.71], [-6.514, -0.393, 13.718], [-6.454, -10.702, 13.636], [-2.574, -7.459, 13.713], [-2.628, -2.289, 13.638], [-2.678, -12.601, 13.715], [-4.5, -6.493, 13.65], [-4.582, -1.26, 13.639], [-4.582, -11.694, 13.702], [-0.665, -6.497, 13.657], [-0.754, -1.3, 13.706], [-0.745, -11.734, 13.634], [-1.793, -9.121, 14.726], [-1.812, -3.89, 14.696], [-1.988, -14.175, 14.846], [-5.631, -9.094, 14.692], [-5.637, -3.874, 14.719], [-5.824, -14.406, 14.841], [-7.55, -8.239, 14.525], [-7.567, -3.057, 14.539], [-7.701, -13.5, 14.518], [-3.724, -9.94, 14.54], [-3.729, -4.749, 14.52], [-3.869, -15.085, 14.522], [-1.118, -5.627, 15.371], [-1.531, -0.453, 15.366], [-0.813, -10.772, 15.387], [-4.902, -7.371, 15.369], [-4.661, -2.223, 15.389], [-5.35, -12.538, 15.364], [-6.039, -25.142, 17.129], [-6.138, -20.33, 17.004], [-6.704, -16.226, 16.944], [-7.06, -28.429, 17.75], [-9.938, -23.872, 17.024], [-9.894, -19.034, 17.131], [-10.901, -15.75, 17.762], [-10.522, -27.96, 16.938], [-8.512, -25.948, 20.213], [-8.322, -21.93, 19.981], [-8.444, -18.049, 20.39], [-8.71, -14.292, 20.539], [-4.607, -26.128, 20.392], [-4.489, -22.248, 19.961], [-4.69, -18.235, 20.21], [-4.878, -14.286, 20.541], [-6.617, -24.037, 23.156], [-6.617, -20.139, 23.156], [-6.617, -16.241, 23.156], [-6.617, -27.935, 23.156], [-10.449, -24.037, 23.156], [-10.449, -20.139, 23.156], [-10.449, -16.241, 23.156], [-10.449, -27.935, 23.156], [-8.533, -25.986, 25.93], [-8.533, -22.088, 25.93], [-8.533, -18.19, 25.93], [-8.533, -14.292, 25.93], [-4.701, -25.986, 25.93], [-4.701, -22.088, 25.93], [-4.701, -18.19, 25.93], [-4.701, -14.292, 25.93]]}, "structure_relaxed_by_DFT": {"cell_angstrom": [[-7.664, 0.0, 0.0], [0.0, -15.592, 0.0], [0.0, 0.0, 31.43]], "elements": ["Mo", "Mo", "Mo", "Mo", "Mo", "Mo", "Mo", "Mo", "Mo", "Mo", "Mo", "Mo", "C", "C", "C", "C", "C", "C", "C", "C", "C", "C", "C", "C", "Mo", "Mo", "Mo", "Mo", "Mo", "Mo", "Mo", "Mo", "Mo", "Mo", "Mo", "Mo", "Mo", "Mo", "Mo", "Mo", "Mo", "Mo", "Mo", "Mo", "Mo", "Mo", "Mo", "Mo", "C", "C", "C", "C", "C", "C", "C", "C", "C", "C", "C", "C", "Mo", "Mo", "Mo", "Mo", "Mo", "Mo", "Mo", "Mo", "Mo", "Mo", "Mo", "Mo", "Mo", "Mo", "Mo", "Mo", "Mo", "Mo", "Mo", "Mo", "Mo", "Mo", "Mo", "Mo", "C", "C", "C", "C", "C", "C", "C", "C", "C", "C", "C", "C", "Mo", "Mo", "Mo", "Mo", "Mo", "Mo", "Mo", "Mo", "Mo", "Mo", "Mo", "Mo", "Ca", "Ca", "Ca", "Ca", "Ca", "Ca", "Ca", "Ca", "Ca", "Ca", "Ca", "Ca", "Ca", "Ca", "Ca", "Ca", "Ca", "Ca", "Ca", "Ca", "Ca", "Ca", "Ca", "Ca", "Ca", "Ca", "Ca", "Ca", "Ca", "Ca", "Ca", "Ca"], "positions_angstrom": [[-3.366, -8.186, 5.5], [-3.366, -2.988, 5.5], [-3.366, -13.383, 5.5], [-7.199, -10.007, 5.5], [-7.199, -4.809, 5.5], [-7.199, -15.204, 5.5], [-0.824, -7.283, 6.356], [-0.824, -2.085, 6.356], [-0.824, -12.48, 6.356], [-4.656, -5.712, 6.356], [-4.656, -0.514, 6.356], [-4.656, -10.909, 6.356], [-2.696, -6.386, 5.951], [-2.696, -1.188, 5.951], [-2.696, -11.583, 5.951], [-6.528, -6.607, 5.952], [-6.528, -1.41, 5.952], [-6.528, -11.805, 5.952], [-0.053, -9.089, 7.166], [-0.053, -3.892, 7.166], [-0.053, -14.287, 7.166], [-3.885, -9.102, 7.166], [-3.885, -3.905, 7.166], [-3.885, -14.3, 7.166], [-1.97, -10.02, 7.127], [-1.97, -4.823, 7.127], [-1.97, -15.218, 7.127], [-5.802, -8.171, 7.127], [-5.802, -2.974, 7.127], [-5.802, -13.369, 7.127], [-6.932, -5.63, 8.102], [-6.932, -0.432, 8.102], [-6.932, -10.827, 8.102], [-3.101, -7.365, 8.102], [-3.101, -2.167, 8.102], [-3.101, -12.562, 8.102], [-0.57, -8.189, 8.992], [-0.57, -2.992, 8.992], [-0.57, -13.386, 8.992], [-4.404, -10.002, 8.992], [-4.404, -4.805, 8.992], [-4.404, -15.2, 8.992], [-5.556, -7.382, 9.909], [-5.556, -2.185, 9.909], [-5.556, -12.58, 9.909], [-1.724, -5.612, 9.909], [-1.724, -0.414, 9.909], [-1.724, -10.809, 9.909], [-7.485, -6.497, 9.95], [-7.485, -1.299, 9.95], [-7.485, -11.694, 9.95], [-3.652, -6.497, 9.95], [-3.652, -1.299, 9.95], [-3.652, -11.694, 9.95], [-4.802, -9.103, 10.869], [-4.81, -3.899, 10.881], [-4.813, -14.3, 10.87], [-0.974, -9.094, 10.882], [-0.971, -3.89, 10.868], [-0.982, -14.286, 10.87], [-6.739, -9.97, 10.854], [-6.742, -4.776, 10.868], [-6.753, -15.175, 10.881], [-2.907, -8.219, 10.862], [-2.908, -3.024, 10.853], [-2.921, -13.411, 10.882], [-4.037, -5.593, 11.8], [-4.068, -0.402, 11.824], [-4.063, -10.798, 11.815], [-0.209, -7.396, 11.805], [-0.234, -2.195, 11.816], [-0.23, -12.593, 11.825], [-5.336, -8.2, 12.7], [-5.382, -3.004, 12.708], [-5.406, -13.417, 12.704], [-1.54, -9.989, 12.711], [-1.504, -4.787, 12.701], [-1.573, -15.167, 12.706], [-6.492, -5.552, 13.669], [-6.548, -0.391, 13.7], [-6.505, -10.726, 13.642], [-2.651, -7.444, 13.666], [-2.68, -2.26, 13.633], [-2.713, -12.605, 13.7], [-4.569, -6.47, 13.609], [-4.622, -1.274, 13.646], [-4.624, -11.681, 13.658], [-0.732, -6.514, 13.625], [-0.797, -1.309, 13.663], [-0.784, -11.719, 13.644], [-1.89, -9.11, 14.712], [-1.898, -3.907, 14.697], [-2.034, -14.206, 14.826], [-5.709, -9.071, 14.697], [-5.742, -3.884, 14.714], [-5.873, -14.386, 14.833], [-7.63, -8.259, 14.522], [-7.653, -3.054, 14.557], [-7.747, -13.512, 14.531], [-3.805, -9.945, 14.558], [-3.816, -4.727, 14.512], [-3.918, -15.07, 14.53], [-1.182, -5.667, 15.356], [-1.489, -0.458, 15.36], [-0.938, -10.765, 15.396], [-4.942, -7.328, 15.354], [-4.778, -2.234, 15.395], [-5.299, -12.541, 15.355], [-6.14, -25.079, 17.136], [-6.177, -20.335, 17.034], [-6.714, -16.179, 17.003], [-7.108, -28.369, 17.776], [-9.97, -23.879, 17.052], [-9.992, -19.102, 17.146], [-10.972, -15.818, 17.774], [-10.523, -28.031, 17.001], [-8.523, -25.911, 20.171], [-8.335, -21.902, 19.983], [-8.446, -18.025, 20.284], [-8.755, -14.305, 20.455], [-4.606, -26.152, 20.284], [-4.5, -22.274, 19.97], [-4.704, -18.272, 20.172], [-4.921, -14.277, 20.464], [-6.618, -24.035, 23.087], [-6.618, -20.137, 23.087], [-6.618, -16.239, 23.087], [-6.618, -27.933, 23.087], [-10.451, -24.035, 23.087], [-10.451, -20.137, 23.087], [-10.451, -16.239, 23.087], [-10.451, -27.933, 23.087], [-8.534, -25.984, 25.861], [-8.534, -22.086, 25.861], [-8.534, -18.188, 25.861], [-8.534, -14.29, 25.861], [-4.702, -25.984, 25.861], [-4.702, -22.086, 25.861], [-4.702, -18.188, 25.861], [-4.702, -14.29, 25.861]]}, "work_of_adhesion_is_capped": "The calculated work to part is larger than the metal's own work of cohesion, so the work of adhesion is the latter. The work to part is the interface's, and a margin of under about 0.1 J/m² doesn't settle which would break first.", "notes_on_the_results": {"warnings": ["The first layer's atoms have moved sideways against one another by 0.7 Å in rms, so that layer has turned or rearranged under the rest of the film, and the results are for that structure. In PET-MAD this placing takes 2.07 J/m² to part, against a median of 2.07 for all 16."]}, "run_times": ["search of a film's placings with PET-MAD (140 atoms): 101 s on 16 vCPUs (AMD EPYC).", "r²SCAN+rVV10 relaxation of a slab, 5 runs (32 to 140 atoms): 38 to 756 s each on 16 vCPUs (AMD EPYC, Intel Xeon)."]}